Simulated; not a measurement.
{"formula": "Sc2Mg2Ni", "space_group": "I4/mmm", "property": "orbital make-up of the electronic states", "method": {"name": "r²SCAN, with Löwdin's projections of the states", "program": "our DFT code", "known_error": "In our tests on 61 crystals, our DFT code and VASP agreed within 0.05 eV on a centre and 1 point on a share nine times in ten, but another choice of orbitals often changes a share by 10 to 60% of itself, and typically moves a centre by 0.1 eV, or by 0.3 for an early metal's d and 0.7 for a metal's p."}, "notes": ["Our DFT code projects the states on free atoms' orbitals, made orthogonal by Löwdin's method, and our own script averages over energy, so counts and shares are approximate.", "A shell's centre is the mean energy of the middle 80% of its filled states, over all its element's atoms, and its marks are the means around their 10% and 90% points. Its count includes its share of the bonds, so a formally empty shell has one too.", "Energies are from the Fermi level, and states are counted down to −12 eV, or −17 for Sc 3d. A shell may have gaps between its marks, so its centre is a mean and needn't be a level. Weight in a distant band can pull a mark far out, and the centre too.", "Densities of states are of both spins, and are converged to about 5%, except beside narrow peaks and in dips. Those at the Fermi level are averaged over about 0.1 eV, so beside a steep edge they take in its tail.", "The rest of the states lies in shells that aren't named, such as most elements' outer s, or in no orbital, as between the atoms. Most metals' empty p shells aren't projected on, so their neighbours' counts and shares take in part of that weight.", "The d shell of Sc is wide enough to take in part of the neighbours' states, so its weight in the filled states and at the Fermi level can be too high."], "values": {"filled_shells": {"Sc 3d": {"electrons_per_atom": 2.0, "centre_eV": -1.75, "lower_mark_eV": -3.4, "upper_mark_eV": -0.3}, "Ni 3d": {"electrons_per_atom": 8.9, "centre_eV": -2.17, "lower_mark_eV": -2.8, "upper_mark_eV": -1.2}}, "states_at_the_fermi_level_per_eV_per_atom": 0.46, "mean_states_per_eV_per_atom_in_ranges_from_the_fermi_level": {"−1.5 to 0 eV": 0.61, "−0.3 to 0 eV": 0.6, "0 to 0.3 eV": 0.45, "0 to 1.5 eV": 0.96}, "shares_at_the_fermi_level_percent": {"Sc 3d": 46, "Ni 3d": 18, "the rest": 37}, "states_at_the_fermi_level_per_eV_per_atom_of_its_element": {"Sc 3d": 0.53, "Ni 3d": 0.41}}, "structure": {"cell": {"a": 3.207, "c": 19.535}, "sites": [["Sc", "4e", 0, 0, 0.4232], ["Mg", "4e", 0, 0, 0.1957], ["Ni", "2a", 0, 0, 0]], "relaxed_in": "r²SCAN", "starting_structure": "a calculated one from the Alexandria database"}, "ground_state": {"method": "r²SCAN", "program": "our DFT code", "energy_above_hull_meV_per_atom": 0, "magnetic_order": "none"}, "notes_on_the_results": {"notes": ["Within 1.5 eV of the Fermi level the density of states, per eV and atom and averaged over about 0.1 eV, is highest (1.64) at +0.85 eV. It stays above half of that from +0.43 to +1.18 eV. Within 1.5 eV of the Fermi level it is lowest (0.44) at −1.20 eV."]}, "run_times": {"this_property": ["Our DFT code, r²SCAN single point with density of states (5 atoms, 11×11×11 k-mesh, 21×21×21 k-mesh for the density of states): 17 s on 16 vCPUs (AMD EPYC)."]}}